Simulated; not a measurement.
{"series": "interstitial H in a stack of amorphous SiO₂ on β-Ga₂O₃(-201), by its depth at interface 1, β-Ga₂O₃(-201) under amorphous SiO₂", "what_changes": "its depth, and with it the local bonds and strain, and the potential of any built-in field, which in a glass is an accident of this small cell", "about": "These values are gathered from the members' own records, and the series may have further members that aren't given here. A pair of members is compared in the methods that have both. The methods disagree on it if two put it in opposite orders, each by more than any stated margin, and it's otherwise too close to tell if one is within that margin. Signs are counted likewise. A percentage is null where the mean size is within the margin. Agreement between methods doesn't show that they're right.", "quantities": [{"quantity": "the formation energy of charge 0, in eV, with atoms exchanged with their elements"}, {"quantity": "the level 0/−1, in eV over the valence edge of β-Ga₂O₃", "methods_and_checks": ["Plane-wave PAW DFT, with waves that fade out about a cutoff of 510 eV and end at 561, the one k-point (¼, ¼, ¼) and 0.01 eV of Gaussian smearing. The meta-GGA r²SCAN and the screened hybrid HSE06 each relaxed all the atoms, at a fixed lattice. Each cell is a periodic stack of 200 to 350 atoms or so, and a charge's images are corrected for in a model of layered dielectrics. Each charge has the lowest form that a search found near that site with the charge kept at the defect. Where a level lies outside the stack's gap, one of its charges is only metastable, and may lie several eV over a form that gives its carrier to the bands. A layer's band edges are calculated apart, in the same functional on a k-mesh, and lined up by the potential at its inner atoms. They are the bulk material's, and lack a thin layer's confinement, though a monolayer's are those of the lone sheet. A crystal's have r²SCAN's shift from spin–orbit coupling, which nothing else has, and a glass's lie in the tails of its bands. Against 10 measured levels of dangling bonds at Si and SiC under SiO₂, HSE06 was 0.58 eV off on average (28% of the gap). That failed our check, as it did no better between like cases than predicting no change. On Si its +1/0 levels were on average 0.31 eV too low (28%), and its 0/−1 levels 0.13 eV too high (12%). On SiC those of a C adatom over a second-layer C, which may not be the measured centre, were 2.01 eV too high (62%). Against 46 measured levels of main-group defects in bulk crystals, placed in the middle of such stacks' channels, HSE06 gave a value for 43, and was 0.13 eV off on average (7% of the gap). That missed our marks, but beat predicting no change between like cases. Against 24 measured levels of transition metals placed likewise, HSE06 was 0.18 eV off on average (13% of the gap). That passed our check. Against 9 measured levels in insulators, which are less surely assigned, HSE06 gave a value for 7, and was 0.54 eV off on average (8% of the insulator's calculated gap), mostly too low. That missed our marks, but beat predicting no change between like cases. Against 36 measured valence offsets at insulators, HSE06 was 0.73 eV off on average (36% of their size), mostly too low. That missed our marks, but beat predicting no change between like cases. HSE06's isotropic hyperfine couplings were a median of 22% from 9 measured ones. That missed our marks, but beat predicting no change between like cases. On amorphous SiO₂ on β-Ga₂O₃(-201): In HSE06 the clean stack has filled states on O up to 0.4 eV over the crystal's valence edge, which can take a hole from a defect."], "members": [{"member": "in charge 0, 5.2 Å into the β-Ga₂O₃ from interface 1, β-Ga₂O₃(-201) under amorphous SiO₂; in charge −1, 4.6 Å into the β-Ga₂O₃ from interface 1, β-Ga₂O₃(-201) under amorphous SiO₂ (started beside O102)", "note": "In HSE06 these two charges are never the lowest together. In HSE06's charge 0 the H is no atom or hydride, but still a proton on an anion, and each electron beyond charge +1 lies on the stack's own atoms beside it. A cell of twice the area moves HSE06's energy of charge −1 by +0.26 eV, so the values aren't converged to better than that.", "HSE06": 2.86, "HISS": 3.32, "TASK": 2.05, "r²SCAN": 2.08}, {"member": "in charge 0, 5.2 Å into the β-Ga₂O₃ from interface 1, β-Ga₂O₃(-201) under amorphous SiO₂; in charge −1, 4.6 Å into the β-Ga₂O₃ from interface 1, β-Ga₂O₃(-201) under amorphous SiO₂ (started beside O66)", "note": "In HSE06 these two charges are never the lowest together. In HSE06's charge 0 the H is no atom or hydride, but still a proton on an anion, and each electron beyond charge +1 lies on the stack's own atoms beside it.", "HSE06": 3.13, "HISS": 3.63, "TASK": 2.3, "r²SCAN": 2.29}, {"member": "in charge 0, 0.1 Å into the β-Ga₂O₃ from interface 1, β-Ga₂O₃(-201) under amorphous SiO₂; in charge −1, 1.1 Å into the β-Ga₂O₃ from interface 1, β-Ga₂O₃(-201) under amorphous SiO₂ (started beside O124)", "note": "In HSE06 these two charges are never the lowest together. In HSE06 these atoms have left their sites in the clean stack, by up to 2.3 Å: in charge −1, O144. The energies and levels of such a charge include that rearrangement. In HSE06's charge 0 the H is no atom or hydride, but still a proton on an anion, and each electron beyond charge +1 lies on the stack's own atoms beside it.", "HSE06": 2.75, "HISS": 3.34, "TASK": 1.75, "r²SCAN": 1.84}, {"member": "in charge 0, 1.6 Å into the amorphous SiO₂ from interface 1, β-Ga₂O₃(-201) under amorphous SiO₂; in charge −1, 1.1 Å into the β-Ga₂O₃ from interface 1, β-Ga₂O₃(-201) under amorphous SiO₂ (started beside O189)", "note": "In HSE06 these two charges are never the lowest together. In HSE06 these atoms have left their sites in the clean stack, by up to 2.2 Å: in charge −1, O144. The energies and levels of such a charge include that rearrangement. In HSE06's charge 0 the H is no atom or hydride, but still a proton on an anion, and each electron beyond charge +1 lies on the stack's own atoms beside it.", "HSE06": 3.3, "HISS": 3.92, "TASK": 2.39, "r²SCAN": 2.42}, {"member": "in charge 0, 1.6 Å into the amorphous SiO₂ from interface 1, β-Ga₂O₃(-201) under amorphous SiO₂; in charge −1, 1.1 Å into the amorphous SiO₂ from interface 1, β-Ga₂O₃(-201) under amorphous SiO₂ (started beside O145)", "note": "In HSE06 these two charges are never the lowest together. In HSE06's charge 0 the H is no atom or hydride, but still a proton on an anion, and each electron beyond charge +1 lies on the stack's own atoms beside it.", "HSE06": 3.56, "HISS": 4.18, "TASK": 2.87, "r²SCAN": 2.6}, {"member": "in charge 0, 1.6 Å into the amorphous SiO₂ from interface 1, β-Ga₂O₃(-201) under amorphous SiO₂; in charge −1, 1.1 Å into the amorphous SiO₂ from interface 1, β-Ga₂O₃(-201) under amorphous SiO₂ (started beside O185)", "note": "In HSE06 these two charges are never the lowest together. In HSE06's charge 0 the H is no atom or hydride, but still a proton on an anion, and each electron beyond charge +1 lies on the stack's own atoms beside it.", "HSE06": 3.53, "HISS": 4.16, "TASK": 2.81, "r²SCAN": 2.61}, {"member": "in charge 0, 1.2 Å into the amorphous SiO₂ from interface 2, β-Ga₂O₃(-201) over amorphous SiO₂; in charge −1, 1.1 Å into the amorphous SiO₂ from interface 2, β-Ga₂O₃(-201) over amorphous SiO₂ (started beside O195)", "note": "In HSE06 these two charges are never the lowest together. Its own record counts from the other face of β-Ga₂O₃, whose edge differs by -0.11 eV in HSE06."}]}, {"quantity": "the level +1/0, in eV over the valence edge of β-Ga₂O₃", "methods_and_checks": ["Plane-wave PAW DFT, with waves that fade out about a cutoff of 510 eV and end at 561, the one k-point (¼, ¼, ¼) and 0.01 eV of Gaussian smearing. The meta-GGA r²SCAN and the screened hybrid HSE06 each relaxed all the atoms, at a fixed lattice. Each cell is a periodic stack of 200 to 350 atoms or so, and a charge's images are corrected for in a model of layered dielectrics. Each charge has the lowest form that a search found near that site with the charge kept at the defect. Where a level lies outside the stack's gap, one of its charges is only metastable, and may lie several eV over a form that gives its carrier to the bands. A layer's band edges are calculated apart, in the same functional on a k-mesh, and lined up by the potential at its inner atoms. They are the bulk material's, and lack a thin layer's confinement, though a monolayer's are those of the lone sheet. A crystal's have r²SCAN's shift from spin–orbit coupling, which nothing else has, and a glass's lie in the tails of its bands. Against 10 measured levels of dangling bonds at Si and SiC under SiO₂, HSE06 was 0.58 eV off on average (28% of the gap). That failed our check, as it did no better between like cases than predicting no change. On Si its +1/0 levels were on average 0.31 eV too low (28%), and its 0/−1 levels 0.13 eV too high (12%). On SiC those of a C adatom over a second-layer C, which may not be the measured centre, were 2.01 eV too high (62%). Against 46 measured levels of main-group defects in bulk crystals, placed in the middle of such stacks' channels, HSE06 gave a value for 43, and was 0.13 eV off on average (7% of the gap). That missed our marks, but beat predicting no change between like cases. Against 24 measured levels of transition metals placed likewise, HSE06 was 0.18 eV off on average (13% of the gap). That passed our check. Against 9 measured levels in insulators, which are less surely assigned, HSE06 gave a value for 7, and was 0.54 eV off on average (8% of the insulator's calculated gap), mostly too low. That missed our marks, but beat predicting no change between like cases. Against 36 measured valence offsets at insulators, HSE06 was 0.73 eV off on average (36% of their size), mostly too low. That missed our marks, but beat predicting no change between like cases. HSE06's isotropic hyperfine couplings were a median of 22% from 9 measured ones. That missed our marks, but beat predicting no change between like cases. On amorphous SiO₂ on β-Ga₂O₃(-201): In HSE06 the clean stack has filled states on O up to 0.4 eV over the crystal's valence edge, which can take a hole from a defect."], "members": [{"member": "in charge +1, 4.2 Å into the β-Ga₂O₃ from interface 1, β-Ga₂O₃(-201) under amorphous SiO₂; in charge 0, 5.2 Å into the β-Ga₂O₃ from interface 1, β-Ga₂O₃(-201) under amorphous SiO₂ (started beside O66)", "note": "In HSE06 these two charges are never the lowest together. In HSE06's charge 0 the H is no atom or hydride, but still a proton on an anion, and each electron beyond charge +1 lies on the stack's own atoms beside it.", "HSE06": 4.96, "HISS": 5.89, "TASK": 4.48, "r²SCAN": 3.95}, {"member": "in charge +1, 4.2 Å into the β-Ga₂O₃ from interface 1, β-Ga₂O₃(-201) under amorphous SiO₂; in charge 0, 5.2 Å into the β-Ga₂O₃ from interface 1, β-Ga₂O₃(-201) under amorphous SiO₂ (started beside O102)", "note": "In HSE06 these two charges are never the lowest together. In HSE06's charge 0 the H is no atom or hydride, but still a proton on an anion, and each electron beyond charge +1 lies on the stack's own atoms beside it. A cell of twice the area moves HSE06's energy of charge −1 by +0.26 eV, so the values aren't converged to better than that.", "HSE06": 4.96, "HISS": 5.89, "TASK": 4.48, "r²SCAN": 3.95}, {"member": "in charge +1, 0.3 Å into the β-Ga₂O₃ from interface 1, β-Ga₂O₃(-201) under amorphous SiO₂; in charge 0, 0.1 Å into the β-Ga₂O₃ from interface 1, β-Ga₂O₃(-201) under amorphous SiO₂ (started beside O124)", "note": "In HSE06 these two charges are never the lowest together. In HSE06 these atoms have left their sites in the clean stack, by up to 2.3 Å: in charge −1, O144. The energies and levels of such a charge include that rearrangement. In HSE06's charge 0 the H is no atom or hydride, but still a proton on an anion, and each electron beyond charge +1 lies on the stack's own atoms beside it.", "HSE06": 5.35, "HISS": 6.11, "TASK": 4.88, "r²SCAN": 4.41}, {"member": "in charge +1, 0.4 Å into the β-Ga₂O₃ from interface 1, β-Ga₂O₃(-201) under amorphous SiO₂; in charge 0, 1.6 Å into the amorphous SiO₂ from interface 1, β-Ga₂O₃(-201) under amorphous SiO₂ (started beside O145)", "note": "In HSE06 these two charges are never the lowest together. In HSE06's charge 0 the H is no atom or hydride, but still a proton on an anion, and each electron beyond charge +1 lies on the stack's own atoms beside it.", "HSE06": 5.0, "HISS": 5.71, "TASK": 4.44, "r²SCAN": 4.05}, {"member": "in charge +1, 0.3 Å into the β-Ga₂O₃ from interface 1, β-Ga₂O₃(-201) under amorphous SiO₂; in charge 0, 1.6 Å into the amorphous SiO₂ from interface 1, β-Ga₂O₃(-201) under amorphous SiO₂ (started beside O189)", "note": "In HSE06 these two charges are never the lowest together. In HSE06 these atoms have left their sites in the clean stack, by up to 2.2 Å: in charge −1, O144. The energies and levels of such a charge include that rearrangement. In HSE06's charge 0 the H is no atom or hydride, but still a proton on an anion, and each electron beyond charge +1 lies on the stack's own atoms beside it.", "HSE06": 4.75, "HISS": 5.45, "TASK": 4.19, "r²SCAN": 3.81}, {"member": "in charge +1, 1.5 Å into the amorphous SiO₂ from interface 1, β-Ga₂O₃(-201) under amorphous SiO₂; in charge 0, 1.6 Å into the amorphous SiO₂ from interface 1, β-Ga₂O₃(-201) under amorphous SiO₂ (started beside O185)", "note": "In HSE06 these two charges are never the lowest together. In HSE06's charge 0 the H is no atom or hydride, but still a proton on an anion, and each electron beyond charge +1 lies on the stack's own atoms beside it.", "HSE06": 4.53, "HISS": 5.25, "TASK": 3.79, "r²SCAN": 3.52}, {"member": "in charge +1, 1.5 Å into the amorphous SiO₂ from interface 2, β-Ga₂O₃(-201) over amorphous SiO₂; in charge 0, 1.2 Å into the amorphous SiO₂ from interface 2, β-Ga₂O₃(-201) over amorphous SiO₂ (started beside O195)", "note": "In HSE06 these two charges are never the lowest together. Its own record counts from the other face of β-Ga₂O₃, whose edge differs by -0.11 eV in HSE06."}]}, {"quantity": "the formation energy of charge −1, in eV, with atoms exchanged with their elements and the Fermi level at the valence edge of β-Ga₂O₃"}, {"quantity": "the level +1/−1, in eV over the valence edge of β-Ga₂O₃", "methods_and_checks": ["Plane-wave PAW DFT, with waves that fade out about a cutoff of 510 eV and end at 561, the one k-point (¼, ¼, ¼) and 0.01 eV of Gaussian smearing. The meta-GGA r²SCAN and the screened hybrid HSE06 each relaxed all the atoms, at a fixed lattice. Each cell is a periodic stack of 200 to 350 atoms or so, and a charge's images are corrected for in a model of layered dielectrics. Each charge has the lowest form that a search found near that site with the charge kept at the defect. Where a level lies outside the stack's gap, one of its charges is only metastable, and may lie several eV over a form that gives its carrier to the bands. A layer's band edges are calculated apart, in the same functional on a k-mesh, and lined up by the potential at its inner atoms. They are the bulk material's, and lack a thin layer's confinement, though a monolayer's are those of the lone sheet. A crystal's have r²SCAN's shift from spin–orbit coupling, which nothing else has, and a glass's lie in the tails of its bands. Against 10 measured levels of dangling bonds at Si and SiC under SiO₂, HSE06 was 0.58 eV off on average (28% of the gap). That failed our check, as it did no better between like cases than predicting no change. On Si its +1/0 levels were on average 0.31 eV too low (28%), and its 0/−1 levels 0.13 eV too high (12%). On SiC those of a C adatom over a second-layer C, which may not be the measured centre, were 2.01 eV too high (62%). Against 46 measured levels of main-group defects in bulk crystals, placed in the middle of such stacks' channels, HSE06 gave a value for 43, and was 0.13 eV off on average (7% of the gap). That missed our marks, but beat predicting no change between like cases. Against 24 measured levels of transition metals placed likewise, HSE06 was 0.18 eV off on average (13% of the gap). That passed our check. Against 9 measured levels in insulators, which are less surely assigned, HSE06 gave a value for 7, and was 0.54 eV off on average (8% of the insulator's calculated gap), mostly too low. That missed our marks, but beat predicting no change between like cases. Against 36 measured valence offsets at insulators, HSE06 was 0.73 eV off on average (36% of their size), mostly too low. That missed our marks, but beat predicting no change between like cases. HSE06's isotropic hyperfine couplings were a median of 22% from 9 measured ones. That missed our marks, but beat predicting no change between like cases. On amorphous SiO₂ on β-Ga₂O₃(-201): In HSE06 the clean stack has filled states on O up to 0.4 eV over the crystal's valence edge, which can take a hole from a defect."], "members": [{"member": "in charge +1, 4.2 Å into the β-Ga₂O₃ from interface 1, β-Ga₂O₃(-201) under amorphous SiO₂; in charge −1, 4.6 Å into the β-Ga₂O₃ from interface 1, β-Ga₂O₃(-201) under amorphous SiO₂ (started beside O102)", "note": "In HSE06's charge 0 the H is no atom or hydride, but still a proton on an anion, and each electron beyond charge +1 lies on the stack's own atoms beside it. A cell of twice the area moves HSE06's energy of charge −1 by +0.26 eV, so the values aren't converged to better than that.", "HSE06": 3.91, "HISS": 4.6, "TASK": 3.27, "r²SCAN": 3.01}, {"member": "in charge +1, 4.2 Å into the β-Ga₂O₃ from interface 1, β-Ga₂O₃(-201) under amorphous SiO₂; in charge −1, 4.6 Å into the β-Ga₂O₃ from interface 1, β-Ga₂O₃(-201) under amorphous SiO₂ (started beside O66)", "note": "In HSE06's charge 0 the H is no atom or hydride, but still a proton on an anion, and each electron beyond charge +1 lies on the stack's own atoms beside it.", "HSE06": 4.05, "HISS": 4.76, "TASK": 3.39, "r²SCAN": 3.12}, {"member": "in charge +1, 0.3 Å into the β-Ga₂O₃ from interface 1, β-Ga₂O₃(-201) under amorphous SiO₂; in charge −1, 1.1 Å into the β-Ga₂O₃ from interface 1, β-Ga₂O₃(-201) under amorphous SiO₂ (started beside O124)", "note": "In HSE06 these atoms have left their sites in the clean stack, by up to 2.3 Å: in charge −1, O144. The energies and levels of such a charge include that rearrangement. In HSE06's charge 0 the H is no atom or hydride, but still a proton on an anion, and each electron beyond charge +1 lies on the stack's own atoms beside it.", "HSE06": 4.05, "HISS": 4.72, "TASK": 3.32, "r²SCAN": 3.13}, {"member": "in charge +1, 0.3 Å into the β-Ga₂O₃ from interface 1, β-Ga₂O₃(-201) under amorphous SiO₂; in charge −1, 1.1 Å into the β-Ga₂O₃ from interface 1, β-Ga₂O₃(-201) under amorphous SiO₂ (started beside O189)", "note": "In HSE06 these atoms have left their sites in the clean stack, by up to 2.2 Å: in charge −1, O144. The energies and levels of such a charge include that rearrangement. In HSE06's charge 0 the H is no atom or hydride, but still a proton on an anion, and each electron beyond charge +1 lies on the stack's own atoms beside it.", "HSE06": 4.02, "HISS": 4.68, "TASK": 3.29, "r²SCAN": 3.11}, {"member": "in charge +1, 0.4 Å into the β-Ga₂O₃ from interface 1, β-Ga₂O₃(-201) under amorphous SiO₂; in charge −1, 1.1 Å into the amorphous SiO₂ from interface 1, β-Ga₂O₃(-201) under amorphous SiO₂ (started beside O145)", "note": "In HSE06's charge 0 the H is no atom or hydride, but still a proton on an anion, and each electron beyond charge +1 lies on the stack's own atoms beside it.", "HSE06": 4.28, "HISS": 4.94, "TASK": 3.66, "r²SCAN": 3.33}, {"member": "in charge +1, 1.5 Å into the amorphous SiO₂ from interface 1, β-Ga₂O₃(-201) under amorphous SiO₂; in charge −1, 1.1 Å into the amorphous SiO₂ from interface 1, β-Ga₂O₃(-201) under amorphous SiO₂ (started beside O185)", "note": "In HSE06's charge 0 the H is no atom or hydride, but still a proton on an anion, and each electron beyond charge +1 lies on the stack's own atoms beside it.", "HSE06": 4.03, "HISS": 4.71, "TASK": 3.3, "r²SCAN": 3.07}, {"member": "in charge +1, 1.5 Å into the amorphous SiO₂ from interface 2, β-Ga₂O₃(-201) over amorphous SiO₂; in charge −1, 1.1 Å into the amorphous SiO₂ from interface 2, β-Ga₂O₃(-201) over amorphous SiO₂ (started beside O195)", "note": "Its own record counts from the other face of β-Ga₂O₃, whose edge differs by -0.11 eV in HSE06.", "HSE06": 3.62, "HISS": 4.3, "TASK": 2.84, "r²SCAN": 2.66}], "agreement": {"margin": 0.05, "HISS against HSE06": {"on_each_member's_sign": {"agree": 7, "disagree": 0}, "on_each_pair's_order": {"agree": 15, "disagree": 0, "too_close_to_tell": 6}, "mean_difference": 0.679, "mean_absolute_difference_as_percent_of_the_mean_size": 17.0, "mean_absolute_difference_in_changes_between_members_as_percent_of_their_mean_size": 9.6}, "TASK against HSE06": {"on_each_member's_sign": {"agree": 7, "disagree": 0}, "on_each_pair's_order": {"agree": 12, "disagree": 0, "too_close_to_tell": 9}, "mean_difference": -0.699, "mean_absolute_difference_as_percent_of_the_mean_size": 17.5, "mean_absolute_difference_in_changes_between_members_as_percent_of_their_mean_size": 31.9}, "r²SCAN against HSE06": {"on_each_member's_sign": {"agree": 7, "disagree": 0}, "on_each_pair's_order": {"agree": 15, "disagree": 0, "too_close_to_tell": 6}, "mean_difference": -0.933, "mean_absolute_difference_as_percent_of_the_mean_size": 23.4, "mean_absolute_difference_in_changes_between_members_as_percent_of_their_mean_size": 13.5}}}, {"quantity": "the formation energy of charge +1, in eV, with atoms exchanged with their elements and the Fermi level at the valence edge of β-Ga₂O₃"}]}